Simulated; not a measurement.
{"material": "rutile TiO₂, as a (100) film at +1% biaxial strain", "wanted": "its permittivity, soft modes and gap, as a capacitor's dielectric", "series": ["rutile TiO₂, as a (hkl) film at +1% biaxial strain: the film's plane changes", "rutile TiO₂, as a (100) film under biaxial strain: the strain changes"], "method": "Plane-wave PAW DFT in VASP 6.6.1 (a patched build, r10), at 0 K and without spin, in a neutral periodic cell, Ti₈O₁₆. It has a cutoff of 600 eV, mostly the GW potentials, a correction for Pulay stress, and 16 k-points, moved a quarter of a step off Γ. The learned potential PET-MAD searched for distortions from 33 shaken starts, and PBEsol relaxed its lowest minimum. As that was polar, PBEsol also relaxed three starts with rutile's vibration at (½, ½, ¼) in place of the polar shift, of which none ended clearly lower. Since a modulated form came close, r²SCAN+rVV10 and the LDA relaxed it too, and it ended no more than 0.2 meV per formula unit lower. Each functional relaxed the atoms and the lattice itself, and went on downhill wherever a vibration at Γ was unstable, alone or with a strain, whose stiffness was taken from the learned potential. So only distortions with this cell's period were tried. The film is a bulk cell with no surfaces, which can stretch and shear out of its plane. Its strain is counted from the stress-free cell's lattice in the same functional, made tetragonal at its own volume, and is positive in tension. Force constants are by central differences: along all 69 directions in PBEsol, and along the soft and polar ones (14 in r²SCAN+rVV10 and 14 in the LDA) in the others, with PBEsol's between the rest. Optical permittivities and Born charges are by perturbation theory, which VASP doesn't have for meta-GGAs. So each permittivity that is labelled r²SCAN+rVV10 has that functional's structure and forces, but PBEsol's optical part and Born charges on that structure. For fields of 1 MV/cm, the atoms are relaxed at fixed strain under the field's forces on their zero-field Born charges, with the symmetry that the field leaves. Gaps are on a finer mesh through Γ. A hybrid's is for the r²SCAN+rVV10 structure, as PBEsol's gap there plus the hybrid's change from it on a coarse mesh. The dielectric-dependent hybrid is PBE0 with its share of exact exchange set to 1 over PBEsol's mean optical permittivity there.", "definitions": "Permittivities are relative and at fixed strain, for one domain with classical ions at 0 K, and have no part from moving walls, hopping defects or carriers. a, b and c are the conventional axes of the ideal rutile structure, as this cell deforms them. Where it shears them, values along a, b and c are along the three perpendicular directions that lie nearest to them. A mean is a third of the trace. A numerical range is for every force constant being 0.1 eV/Å² stiffer or softer, and a permittivity is given as over a value where a direction that carries a dipole is too flat to resolve. The permittivity between two fields is the change in electric displacement over the change in field, each applied to the relaxed cell. An axis's soft mode is the lowest transverse vibration that gives at least a tenth of the ions' permittivity along it, or else the one that gives most. Where several give about a tenth, a slight change in the forces can change which that is. Even with no strain, a film's plane can split equal vibrations, and so their share. A negative frequency is an imaginary one. A polar distortion is one that allows a polarisation which the ions on their ideal sites wouldn't, and may be only a dopant's off-centring. Shifts are from the nearest ideal sites, less the anions' mean shift. Their polarisation has no part from the electrons, and includes that of the atoms that move around a dopant or vacancy, which isn't ferroelectricity. Space groups hold within 0.012 Å, and coordinations are Hoppe's effective ones. A cell's framework is the bonds of the cations on Ti's sites, up to 1.3 times each one's mean length. The cell counts as its phase while it keeps most of the ideal framework's bonds, gains few others, and keeps roughly its shape, so it may be tilted, distorted, or rebuilt around a dopant.", "known_errors": ["Against measurements, where the first method is judged by marks that were set beforehand. In these checks alone, a cell with any polar distortion counts as having a 1/ε of 0, since none of the measured crystals is ferroelectric.", "1/ε of rutile, anatase, SnO₂ and GeO₂ at room temperature, in r²SCAN+rVV10, PBEsol and the LDA: 7 values are off by a mean 27%, 31% and 21%, or with signs −23%, −31% and −19% (mark 20%). That misses.", "1/ε of rutile, titanates and BaZrO₃ under 50 K, in r²SCAN+rVV10, PBEsol and the LDA: 6 values are off by a mean 32%, 49% and 31%, or with signs −27%, −49% and −2.7% (mark 20%). That misses.", "1/ε between undoped oxides or their axes, in r²SCAN+rVV10, PBEsol and the LDA: 20 changes are off by 23%, 24% and 26% of their mean size (mark 50%); the sign is right in 20, 20 and 20 of 20 (mark 80%). That passes. Scored again afterwards, with each polar cell's own permittivity: 20 changes are off by 24%, 26% and 26% of their mean size; the sign is right in 20, 19 and 20 of 20.", "Anatase's soft mode under strain, with no measurement on strained rutile, in r²SCAN+rVV10, PBEsol and the LDA: 3 changes are off by 113%, 121% and 62% of their mean size (mark 50%); the sign is right in 3, 3 and 3 of 3 (mark 100%). That misses.", "SrTiO₃'s permittivity between ±1 MV/cm at room temperature, from a fit that is probably extrapolated, and which of two directions in rutile a field lowers more, in r²SCAN+rVV10, PBEsol and the LDA: 1 value is off by 39%, 54% and 17%, or with signs 39%, 54% and 17% (mark 30%); the sign is right in 1, 1 and 1 of 1 (mark 100%). That misses.", "Undoped oxides' soft modes at room temperature, in r²SCAN+rVV10, PBEsol and the LDA: 11 values are off by a mean 17%, 27% and 15%, or with signs −14%, −27% and −9% (mark 15%). That misses.", "Lattice constants from rutile to RuO₂, IrO₂ and SnO₂, in r²SCAN+rVV10, PBEsol and the LDA: 6 changes are off by 10%, 17% and 16% of their mean size (mark 20%); the sign is right in 6, 6 and 6 of 6 (mark 100%). That passes.", "Undoped oxides' lattice constants at room temperature, in r²SCAN+rVV10, PBEsol and the LDA: 12 values are off by a mean 0.2%, 0.3% and 1.2%, or with signs −0.2%, −0.3% and −1.2% (mark 0.5%). That passes.", "Undoped oxides' optical permittivity, which for the first method is PBEsol's on its structure, in r²SCAN+rVV10, PBEsol and the LDA: 7 values are off by a mean 15%, 16% and 15%, or with signs 15%, 16% and 15% (mark 10%). That misses.", "Undoped oxides' gaps, mostly optical ones, in HSE06, the dielectric-dependent hybrid, r²SCAN+rVV10, PBEsol and the LDA: 18 values are off by a mean 8%, 6%, 29%, 42% and 40%, or with signs −2.6%, 3.0%, −29%, −42% and −40% (mark 10%); 11 changes are off by 38%, 20%, 38%, 48% and 43% of their mean size (mark 50%); the sign is right in 10, 11, 10, 9 and 10 of 11 (mark 80%). That passes.", "Undoped rutile TiO₂ is much too soft here. Its permittivity in r²SCAN+rVV10 is about 270 along a and 440 along c, against a measured 90 and 167 at room temperature, and 115 and 251 at 4 K (Samara and Peercy). So it probably turns polar too readily with strain or dopants. In PBEsol even the stress-free crystal distorts, by its vibration at (½, ½, ¼), which the real one doesn't.", "A ferroelectric cell's permittivity is that of one frozen domain. So a dopant or strain that makes it more polar can lower it here, and yet raise it at room temperature, by bringing the Curie point nearer. No such permittivity has a check against measurements.", "A finer k-mesh moved a soft mode's force constant by up to 0.1 eV/Å² in rutile, anatase and SrTiO₃, which is about 3% of a permittivity of 100, and 30% of one of 1,000. Equivalent axes can differ by as much. Four cases were repeated whole on finer meshes, which moved their gaps by under 1%.", "In the first 63 repeats in Quantum ESPRESSO, with other potentials, PBEsol's 1/ε differed by a median 3%. Soft crystals differed more: KTaO₃'s permittivity was about 330 here and 2,500 there, and BaO's 109 and 75.", "The learned potential slightly favours polar forms. Of the first 135 cells that were searched again from another seed, two ended lower, by 1 and 4 meV per formula unit. "], "doubts": ["Some of these results are doubtful; see the notes after them."], "optical_permittivity_along_a_b_c": {"PBEsol": [7.26, 7.42, 8.63], "LDA": [7.43, 7.6, 8.92]}, "normal to the film": {"permittivity_between_fields_of_±1_MV_per_cm": {"PBEsol": 299, "LDA": 189}, "polarisation_gained_in_each_field_uC_per_cm2": {"PBEsol": [26.41, 26.41], "LDA": [16.6, 16.6]}, "energy_stored_in_each_field_J_per_cm3": {"PBEsol": [11.46, 11.46], "LDA": [7.68, 7.68]}}, "its_share_of_the_ions'_permittivity": {"PBEsol": [0.99, 0.99, 1.0], "LDA": [0.98, 0.99, 1.0]}, "the_cell's_lowest_and_highest_optical_vibration_per_cm": {"PBEsol": [22, 792]}, "gap_eV": {"PBEsol": 1.91, "LDA": 1.83, "HSE06": 3.4, "dielectric-dependent hybrid": 2.99}, "dielectric-dependent_hybrid's_share_of_exact_exchange": 0.126, "space_group": {"r²SCAN+rVV10": "C2/m", "PBEsol": "Pnn2, with a polar distortion", "LDA": "Pnnm"}, "a_b_c_A": {"PBEsol": [4.54, 4.639, 2.969], "LDA": [4.491, 4.597, 2.948]}, "angles_deg": {"PBEsol": [90.0, 90.0, 90.0], "LDA": [90.0, 90.0, 90.0]}, "volume_per_formula_unit_A3": {"PBEsol": 31.26, "LDA": 30.44}, "polarisation_of_the_ions'_shifts_by_formal_charges_uC_per_cm2": {"PBEsol": 14.6, "LDA": 0.0}, "as_a_film": {"normal_along_a_b_c": [1.0, 0.0, 0.0], "energy_over_the_stress-free_cell_meV_per_formula_unit": {"PBEsol": 6.2, "LDA": 6.3}}, "notes_on_the_results": {"doubts": ["The cell has a polar distortion in PBEsol but not in r²SCAN+rVV10 and the LDA, so their static permittivities lie on opposite sides of a polar instability.", "In PBEsol the cell is polar, so its permittivity may be a frozen ferroelectric's, and far from that at room temperature.", "In r²SCAN+rVV10 a vibration is so flat that the space group, and the directions of any tilts or polarisation, aren't settled."]}, "run_times": ["a search with the learned potential PET-MAD, 2 runs (24 atoms): 63 to 75 s each on 16 vCPUs (AMD EPYC).", "PBEsol relaxation in VASP, 9 runs (24 atoms): 244 to 1,248 s each on 16 vCPUs (AMD EPYC, Intel Xeon).", "PBEsol forces on displaced atoms in VASP, 10 runs (24 atoms): 508 to 931 s each on 16 vCPUs (AMD EPYC, Intel Xeon).", "r²SCAN+rVV10 relaxation in VASP, 5 runs (24 atoms): 642 to 1,492 s each on 16 vCPUs (AMD EPYC, Intel Xeon).", "PBEsol permittivity and Born charges by perturbation theory in VASP, 3 runs (24 atoms): 1,005 to 1,297 s each on 16 vCPUs (AMD EPYC, Intel Xeon).", "r²SCAN+rVV10 forces on displaced atoms in VASP, 10 runs (24 atoms): 358 to 1,043 s each on 16 vCPUs (AMD EPYC, Intel Xeon).", "r²SCAN+rVV10 relaxation under constant forces in VASP, 3 runs (24 atoms): 811 to 1,531 s each on 16 vCPUs (AMD EPYC, Intel Xeon).", "r²SCAN+rVV10 levels on a fine mesh in VASP (24 atoms): 475 s on 16 vCPUs (AMD EPYC).", "PBEsol relaxation under constant forces in VASP (24 atoms): 706 s on 16 vCPUs (AMD EPYC).", "PBEsol levels on a fine mesh in VASP, 3 runs (24 atoms): 208 to 295 s each on 16 vCPUs (AMD EPYC).", "LDA relaxation in VASP, 3 runs (24 atoms): 368 to 877 s each on 16 vCPUs (AMD EPYC, Intel Xeon).", "LDA forces on displaced atoms in VASP, 2 runs (24 atoms): 286 to 729 s each on 16 vCPUs (AMD EPYC, Intel Xeon).", "LDA permittivity and Born charges by perturbation theory in VASP (24 atoms): 692 s on 16 vCPUs (AMD EPYC).", "LDA relaxation under constant forces in VASP (24 atoms): 262 s on 16 vCPUs (Intel Xeon).", "LDA levels on a fine mesh in VASP (24 atoms): 205 s on 16 vCPUs (AMD EPYC).", "HSE06 single point in VASP, 2 runs (24 atoms): 587 to 667 s each on 32 vCPUs (AMD EPYC).", "dielectric-dependent hybrid single point in VASP (24 atoms): 449 s on 32 vCPUs (AMD EPYC)."]}